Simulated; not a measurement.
{"fragment": "TiF4", "formula": "TiF4", "covered_by": "H*, 24 in the cell, or 17.6 a nm²", "face": "C54-TiSi₂(111)", "about": "Part of a network of reactions for the thermal atomic layer deposition of TiSi2 on itself. The slab was cut from the crystal at rev-vdW-DF2's lattice (a = 4.805, b = 8.267, c = 8.541 Å), and is 6.9 Å thick, with its lowest 42% of atoms held and Si outermost. In rev-vdW-DF2 it had the lowest surface energy of 26 endings of 9 low-index faces that aren't polar, each in its smallest cell, at chemical potentials midway between those of the film's equilibria with its two neighbouring solids. In rev-vdW-DF2's tests of this slab with Cl, CO and an adatom, a finer k-mesh than the energies' moved an energy of adsorption by up to 0.01 eV (1.1%), a wider cell (where the site was the same) by 0.006 eV (0.5%), and more held layers by 0.04 eV (3.5%), where the percentages are of those energies' mean size. The film is taken to be this form of the crystal, though it may grow in another, or be amorphous.", "method": "Plane-wave PAW DFT in our DFT code. rev-vdW-DF2 made the structures and vibrations, from starts that learned potentials proposed, and r²SCAN+rVV10, optB88-vdW and RPBE are single points on those structures. optB88-vdW is close kin to rev-vdW-DF2, so their agreement shows little. RPBE has no dispersion, so it binds large fragments too weakly, to the slab and to each other. A star marks what is adsorbed. Energies are electronic, with no zero-point energy unless they say so. PET-MAD ran with D3 dispersion. The slab is Ti24Si48, with its lowest 30 atoms held, in a cell of 1.36 nm² by 25 Å, with a dipole correction. Its k-mesh is 2×2 shifted for structures and 3×3 for energies, which are extrapolated from a Gaussian smearing of 0.2 eV. Each energy had a search for lower electronic states. rev-vdW-DF2's also tested for a magnet, and the other methods have spin only where it found one. In a bond or a structure the slab's atoms are marked (s) and the layer's (l), and z is from the slab's highest atom under the layer alone. Atoms count as bonded within 1.22 times the sum of their covalent radii plus 0.1 Å, and hollows of different stacking aren't told apart. Wavenumbers are with the slab held still, so by the reduced mass the stretch of a bond to one of its atoms is too low, by up to about half where that atom is much the lighter. The layer is held still too, so the stretch of a heavy atom's bond to one of its light atoms can be several times too low. The layer's copies are spectators, and whatever the equation names is added to them. Every structure has that same count, which stay whole on the slab but are arranged anew, and its energy is taken against the layer alone, as its own search arranged it, which needn't be the lowest way. What is added can squeeze the spectators into the rest of a small cell, which can cost more than on a wide face at this coverage. Only a metal atom that is added, bare or in a complex, may bond to spectators, and not if one of its ligands is their like. Any other bond to one counts as another species, and so as another step. Whether such a layer would form, or last at a process's temperature, isn't tested here.", "the_layer_alone_in_rev-vdW-DF2": {"copies_by_their_bonds": {"H to 1 Si and 1 Ti": 13, "H to 1 Si": 8, "H to 2 Ti": 2, "H to 1 Si and 2 Ti": 1}, "it_rebuilds_the_face": "It moves atoms of the slab by up to about 1.5 Å."}, "known_errors": ["Against 9 binding energies of H, O and small molecules on Ru, Rh and Ir, derived from measurements, the mean absolute error was 0.33 eV (29% of the mean size) in rev-vdW-DF2, 0.49 (43%) in r²SCAN+rVV10, 0.33 (29%) in optB88-vdW and 0.29 (25%) in RPBE. In rev-vdW-DF2, all of them were too strong. RPBE's error is mostly that of NH₃ and two alkanes, which it binds too weakly or not at all. In rev-vdW-DF2, 7 differences between them of over 0.2 eV (0.61 on average) were 25% off, and 100% had the right sign. So rev-vdW-DF2 missed our pass mark (0.2 eV and 25%, with differences under 50% off and 85% right in sign). Trends between faces are barely tested. No measured case had a halogen, a precursor or a large ligand, or was on Mo or a compound.", "In all 26 whole reactions that were checked against tabulated enthalpies (of metal halides, carbonyls and RuO₄), all four methods put the way from the gaseous precursor to the film too far uphill, by a mean 1.6 to 1.9 eV a molecule (47% to 57% of the mean size). Their spread doesn't show this error, and how it's shared among the steps is unknown.", "That check is of clean faces. Among spectators only two values were checked, water's binding among O on Ru and CO's barrier to burning among O on Rh (with 0.44 of a layer, against the measured 0.5), and the mean absolute error was 0.18 eV (20% of the mean size) in rev-vdW-DF2, 0.33 (37%) in r²SCAN+rVV10, 0.18 (21%) in optB88-vdW and 0.27 (30%) in RPBE. These are too few for a pass.", "A lower arrangement may exist. A fragment that is no step's reactant has seldom had such a start.", "Of 161 random states and tops on covered faces, a search twice as long from another seed found one lower by over 0.1 eV for 29 (18%), by 1.12 eV at most, and only a higher one for 25. It found one for 1 of the 2 that had none.", "In 14 random cases with no spin in the narrower cells, VASP's r²SCAN+rVV10 gave the saddles' heights over their two ends within 0.008 eV of this program's on average (1.0% of their mean size), and 0.04 eV at worst."], "search": "The learned potential PET-MAD relaxed 112 starts, and then 64 changes to the lowest. The starts brought the free molecule down onto the layer or into a hole in it, or took its poses from the clean face, so a lower form may lie behind a barrier. Some were set aside, as one of the slab's atoms left its site (2 starts). Another learned potential relaxed the lowest again. DFT relaxed 4 of the proposed structures.", "reaction": "TiF4(g) → TiF4*", "its_energy_eV": {"covered": {"rev-vdW-DF2": -0.25, "r²SCAN+rVV10": -0.31, "optB88-vdW": -0.35, "RPBE": 0.11, "range": "0.46 eV, 180% of their mean size (0.10 eV without RPBE)", "signs": "differ, but only by RPBE's"}, "clean": {"rev-vdW-DF2": -0.22, "r²SCAN+rVV10": -0.28, "optB88-vdW": -0.31, "RPBE": 0.09}}, "rise_from_the_clean_face_eV": {"rev-vdW-DF2": -0.03, "r²SCAN+rVV10": -0.02, "optB88-vdW": -0.04, "RPBE": 0.02, "range": "0.06 eV, of values near zero (0.02 eV without RPBE)", "signs": "too near zero to tell"}, "in_rev-vdW-DF2": {"bonded": "it lies clear of the slab", "bonded_on_the_clean_face": "no bond to the slab", "bonds_to_the_slab_Å": "none, and the nearest contact is 3.64 Å", "own_bonds_Å": {"Ti1–F2": 1.76, "Ti1–F3": 1.76, "Ti1–F4": 1.76, "Ti1–F5": 1.76}, "bader_charge_e": -0.05, "bader_charges_e": {"Ti1": 2.33, "F2": -0.58, "F3": -0.6, "F4": -0.6, "F5": -0.61}, "work_function_eV": {"the_layer_alone": 4.68, "with_it": 4.74}, "wavenumbers_cm-1": "16 19 33 34 37 41 180 183 198 207 211 640 757 762 768", "to_the_nearest_spectators_Å": ["F5–H(l) 2.71", "F4–H(l) 2.81", "F3–H(l) 3.05"], "structure_Å": "Ti1 0.00 0.00 3.29; F2 -0.15 0.34 5.00; F3 1.58 -0.71 2.98; F4 -1.27 -1.13 2.82; F5 -0.15 1.51 2.39; H(l) -0.85 2.67 0.05; H(l) -2.75 -1.68 0.50; H(l) 2.25 -1.15 0.04"}, "notes_on_the_results": {"doubts": ["TiF4*, with the layer, moves an atom of the slab by about 1.48 Å, so it doesn't simply lie on the face as that was cut."]}, "run_times": ["a search for a fragment's layers with the learned potential PET-MAD (104 atoms): 2,263 s on 16 vCPUs (AMD EPYC).", "anneals by molecular dynamics, and relaxations with a learned potential, and not DFT (96 atoms): 98 s on one shared H100.", "relaxations with a learned potential, and not DFT, 2 runs (96 to 101 atoms): 1 to 2 s each on one shared H100.", "rev-vdW-DF2 relaxation of a slab in our DFT code, 8 runs (96 to 101 atoms): 48 to 369 s each on 16 vCPUs (AMD EPYC, Intel Xeon).", "rev-vdW-DF2 single point on a slab in our DFT code, with a search for lower electronic states, 4 runs (96 to 101 atoms): 20 to 519 s each on 16 vCPUs (AMD EPYC, Intel Xeon).", "a search for a fragment's poses with the learned potential PET-MAD (77 atoms): 399 s on 16 vCPUs (AMD EPYC).", "a search for a fragment's poses among spectators with the learned potential PET-MAD (101 atoms): 658 s on 16 vCPUs (Intel Xeon).", "r²SCAN+rVV10 single point on a slab in our DFT code, with a search for lower electronic states, 2 runs (96 to 101 atoms): 164 to 171 s each on 16 vCPUs (Intel Xeon).", "optB88-vdW single point on a slab in our DFT code, with a search for lower electronic states, 2 runs (96 to 101 atoms): 31 to 94 s each on 16 vCPUs (Intel Xeon).", "RPBE single point on a slab in our DFT code, with a search for lower electronic states, 2 runs (96 to 101 atoms): 34 to 43 s each on 16 vCPUs (AMD EPYC, Intel Xeon).", "rev-vdW-DF2 force constants of an adsorbate by finite differences in our DFT code (101 atoms): 748 s on 16 vCPUs (Intel Xeon)."]}